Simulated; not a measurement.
{"formula": "Mg2IrZn", "space_group": "Pmmn", "property": "orbital make-up of the electronic states", "method": {"name": "r²SCAN, with Löwdin's projections of the states", "program": "our DFT code", "known_error": "In our tests on 61 crystals, our DFT code and VASP agreed within 0.05 eV on a centre and 1 point on a share nine times in ten, but another choice of orbitals often changes a share by 10 to 60% of itself, and typically moves a centre by 0.1 eV, or by 0.3 for an early metal's d and 0.7 for a metal's p."}, "notes": ["Our DFT code projects the states on free atoms' orbitals, made orthogonal by Löwdin's method, and our own script averages over energy, so counts and shares are approximate.", "A shell's centre is the mean energy of the middle 80% of its filled states, over all its element's atoms, and its marks are the means around their 10% and 90% points. Its count includes its share of the bonds, so a formally empty shell has one too.", "In our tests against measurement (in arXiv:1505.05245 and arXiv:2007.11150), r²SCAN put the d states of Zn and Cd 1.6 to 3.2 eV too high.", "Energies are from the Fermi level, and states are counted down to −12 eV, or −17 for Zn 3d. A shell may have gaps between its marks, so its centre is a mean and needn't be a level. Weight in a distant band can pull a mark far out, and the centre too.", "Densities of states are of both spins, and are converged to about 5%, except beside narrow peaks and in dips. Those at the Fermi level are averaged over about 0.1 eV, so beside a steep edge they take in its tail.", "These states are calculated without spin–orbit coupling, which would split Ir 5d."], "caution": "Some of these results are doubtful; see the notes after them.", "values": {"filled_shells": {"Ir 5d": {"electrons_per_atom": 8.7, "centre_eV": -2.39, "lower_mark_eV": -4.0, "upper_mark_eV": -1.3}, "Zn 3d": {"electrons_per_atom": 10.0, "centre_eV": -7.56, "lower_mark_eV": -7.7, "upper_mark_eV": -7.4}}, "states_at_the_fermi_level_per_eV_per_atom": 0.38, "mean_states_per_eV_per_atom_in_ranges_from_the_fermi_level": {"−1.5 to 0 eV": 0.35, "−0.3 to 0 eV": 0.34, "0 to 0.3 eV": 0.34, "0 to 1.5 eV": 0.32}, "shares_at_the_fermi_level_percent": {"Ir 5d": 33, "the rest": 66}, "states_at_the_fermi_level_per_eV_per_atom_of_its_element": {"Ir 5d": 0.5, "Zn 3d": 0.007}}, "structure": {"origin_choice": 2, "cell": {"a": 4.506, "b": 5.613, "c": 4.946}, "sites": [["Mg", "4e", 0.25, 0.0024, 0.1759], ["Ir", "2a", 0.25, 0.25, 0.6749], ["Zn", "2b", 0.25, 0.75, 0.6376]], "relaxed_in": "r²SCAN", "starting_structure": "a calculated one from the Alexandria database"}, "ground_state": {"method": "r²SCAN", "program": "our DFT code", "energy_above_hull_meV_per_atom": 76, "magnetic_order": "none"}, "notes_on_the_results": {"notes": ["Within 1.5 eV of the Fermi level the density of states, per eV and atom and averaged over about 0.1 eV, is highest (0.72) at the lower end of that range. Within 1.5 eV of the Fermi level it is lowest (0.26) at −0.40 eV.", "The rest of the states lies in shells that aren't named, such as most elements' outer s, or in no orbital, as between the atoms. At the Fermi level it is so large that the named shells are a poor description. Most metals' empty p shells aren't projected on, so their neighbours' counts and shares take in part of that weight.", "The remaining notes are on the crystal's structure and ground state.", "The crystal lies 76 meV per atom above another structure of this formula, one built by analogy with a form of Mg₂RhZn, in space group Cmcm."]}, "run_times": {"this_property": ["Our DFT code, r²SCAN single point with density of states (8 atoms, 392 k-points, 2,340-point k-mesh for the density of states): 25 s on 16 vCPUs (Intel Xeon)."]}}